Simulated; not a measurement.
{"formula": "Pd2GeSb", "space_group": "Pmc2_1", "property": "relaxed structure and formation energy", "method": {"name": "r²SCAN", "program": "dft", "known_error": "On compounds other than oxides and halides in our tests, it missed measured formation enthalpies by 0.06 eV per atom and volumes by 1.6% on average. Its competing phases and elements may have used any of our builds. Put on one zero, their energies agreed within 0.13 meV per atom in nine of ten, but about one magnetic run in fifty ended in another state."}, "notes": ["A learned potential took the relaxation's first steps, and DFT finished it. No distortion of lower symmetry was looked for, except any that an order of spins or orbitals brings, so the crystal may be unstable against one.", "The values with spin–orbit coupling rest on a further run, with no atom moved. All the others leave it out.", "The hull is built from a list of measured and predicted phases of these elements, in the same method. Most of those were relaxed by a learned potential and then loosely by DFT, which in a few left the potential's cell as it was.", "In our tests the cohesive energies of 22 transition metals missed by 0.4 eV per atom on average, and a compound carries its elements' errors in proportion.", "The states at the Fermi level are averaged over about 0.1 eV.", "A label such as Pd1 counts that element's sites, in the structure's order.", "The formation energy is relative to fcc Pd (ferromagnetic in r²SCAN, unlike the real metal; the moments lower that metal by about 10 meV per Pd atom), diamond Ge and rhombohedral Sb.", "Our list of phases has no other structure of this formula, so none was compared."], "values": {"formation_energy_eV_per_atom": -0.357, "energy_above_hull_meV_per_atom": 73, "cohesive_energy_eV_per_atom": 4.01, "band_gap_eV": 0.0, "states_at_fermi_level_per_eV_per_atom": 0.41, "unenhanced_sommerfeld_coefficient_mJ_per_K2_per_mol_of_atoms": 0.96, "density_g_per_cm3": 9.13, "volume_Å3_per_atom": 18.52, "magnetic_order": "none", "formation_energy_with_spin_orbit_eV_per_atom": -0.351, "band_gap_with_spin_orbit_eV": 0.0, "states_at_fermi_level_with_spin_orbit_per_eV_per_atom": 0.41, "dimensions_of_bonding": 3, "is_polar": true, "nearest_neighbours_Å": {"Pd–Ge": 2.51, "Pd–Sb": 2.65}, "neighbours": {"Pd1": "2 Ge at 2.51 and 2.96 Å, 4 Sb (2 at 2.69 and 2 at 2.73 Å) and 4 Pd (2 at 2.98 and 2 at 3.29 Å)", "Pd2": "4 Ge (2 at 2.64 and 2 at 2.65 Å), 2 Sb at 2.65 and 2.69 Å and 4 Pd (2 at 2.92 and 2 at 3.29 Å)", "Ge": "6 Pd at 2.51 to 2.96 Å", "Sb": "6 Pd (1 at 2.65, 3 at 2.69 and 2 at 2.73 Å)"}, "shortest_distances_of_other_pairs_Å": {"Ge–Sb": 3.25, "Ge–Ge": 3.52, "Sb–Sb": 3.62}, "lowest_mixture_of_other_formulas": [{"formula": "Pd2Ge", "space_group": "P-62m", "share_of_atoms": 0.375, "formation_energy_eV_per_atom": -0.522, "structure_is_from": "the Materials Project"}, {"formula": "PdSb2", "space_group": "Pa-3", "share_of_atoms": 0.375, "formation_energy_eV_per_atom": -0.344, "structure_is_from": "the Materials Project"}, {"formula": "PdGe", "space_group": "Pnma", "share_of_atoms": 0.25, "formation_energy_eV_per_atom": -0.418, "structure_is_from": "the Materials Project"}], "energy_above_that_mixture_meV_per_atom": 73}, "structure": {"cell": {"a": 3.896, "b": 6.629, "c": 5.739}, "sites": [["Pd", "2a", 0, 0.0607, 0], ["Pd", "2b", 0.5, 0.4609, 0.0037], ["Ge", "2a", 0, 0.3459, 0.2872], ["Sb", "2b", 0.5, 0.1665, 0.69]], "relaxed_in": "r²SCAN", "before_relaxation": {"source": "a calculated one from the Open Quantum Materials Database", "space_group": "Pmc2_1", "cell": {"a": 3.906, "b": 6.616, "c": 5.861}, "sites": [["Pd", "2a", 0, 0.0685, 0], ["Pd", "2b", 0.5, 0.4548, 0.002], ["Ge", "2a", 0, 0.3473, 0.2931], ["Sb", "2b", 0.5, 0.1655, 0.6836]]}}, "notes_on_the_results": {"notes": ["No lower state came from starting with parallel spins."]}, "run_times": {"relaxation_and_ground_state": ["The learned potential PET-MAD, first guess at the structure, which DFT may not use (8 atoms): 15 s on 4 vCPUs (AMD EPYC).", "r²SCAN single point, 5 runs (8 atoms): from 20 s (224 k-points, light settings) to 47 s (588 k-points) on 4 vCPUs (Intel Xeon), summing to 2.8 min.", "r²SCAN relaxation, 2 runs (8 atoms): 28 s (240 k-points, 8 steps) and 38 s (588 k-points, 5 steps) on 16 vCPUs (Intel Xeon).", "r²SCAN single point with band energies (8 atoms, 280 k-points, bands at 256 k-points): 34 s on 16 vCPUs (Intel Xeon).", "r²SCAN single point with density of states (8 atoms, 160 k-points, 1,280-point k-mesh for the density of states): 27 s on 16 vCPUs (Intel Xeon).", "r²SCAN+SOC single point with density of states (8 atoms, 160 k-points, 1,280-point k-mesh for the density of states): 53 s on 16 vCPUs (Intel Xeon).", "Together these used 60 vCPU-minutes."]}}